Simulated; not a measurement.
{"formula": "CsEu(SeO4)2", "space_group": "R-3", "property": "band gap", "method": {"name": "HSE06, without phonons or spin–orbit coupling", "program": "dft", "known_error": "We have no test on trivalent europium, whose empty 4f level may set the gap, and in our tests on three chalcogenides of divalent europium, whose gaps start from 4f levels, HSE06 was 1 to 1.5 eV narrower than the measured gap."}, "notes": ["HSE06 with spin–orbit coupling isn't set up here for magnets.", "Spin–orbit coupling, which is left out, splits a partly filled f shell, and may change this gap markedly.", "Coordinates of k are in the reciprocal axes of the conventional cell.", "The remaining notes are on the crystal's structure and ground state.", "r²SCAN puts Eu's filled 4f levels too high, which narrows the gap of a compound of divalent Eu or closes it, and its volume can be 5% too small. It also binds trivalent Eu too weakly, by about 0.6 eV for each Eu atom beyond its usual error, in our test against measurement.", "r²SCAN can choose the wrong magnetic order, or give one to a crystal that really has none."], "caution": "The crystal's structure or ground state is in some doubt; see the notes after the results.", "structure": {"cell": {"a": 5.451, "c": 26.057}, "sites": [["Cs", "3a", 0, 0, 0], ["Eu", "3b", 0, 0, 0.5], ["Se", "6c", 0, 0, 0.2406], ["O", "6c", 0, 0, 0.3026], ["O", "18f", 0.0226, 0.2952, 0.2186]], "relaxed_in": "r²SCAN", "starting_structure": "a guess, made by putting other elements into another crystal's structure, and relaxing or resizing it with learned potentials"}, "values": {"band_gap_eV": 3.36, "gap_type": "direct", "valence_top_at": "Γ", "conduction_bottom_at": "Γ", "least_direct_gap_eV": 3.36, "band_gap_with_spin_orbit_eV": null}, "ground_state": {"method": "r²SCAN", "program": "dft", "energy_above_hull_meV_per_atom": 0, "band_gap_eV": 0.75, "magnetic_order": "ferromagnetic", "kind_of_order_is_decided_in_this_method": false}, "notes_on_the_results": {"notes": ["Both edges belong to the majority spin.", "The conduction bands are as low at the zone-boundary point k = (0, 0, 1.5), to within 0.01 eV.", "The remaining notes are on the crystal's structure and ground state.", "Its Eu has a moment of about 6 μB, which marks it as trivalent, or nearly so. The real trivalent ion has no moment in its ground state, since its orbital moment, which is left out here, cancels its spin. r²SCAN also puts its one empty majority-spin 4f level at or just above the Fermi level, which closes any real gap or makes it far too narrow.", "The magnetic order is undecided, since the lowest states are too close to rank with confidence."]}, "run_times": {"this_property": ["HSE06 single point with band energies (12 atoms, 32 k-points, bands at 2 k-points, spin-polarised): 42 s on 16 vCPUs (Intel Xeon)."]}}